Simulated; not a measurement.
{"film": "amorphous In–Ga–Zn oxide (In:Ga:Zn = 1:4:1)", "defect": "an oxygen vacancy", "method": "Plane-wave PAW DFT in VASP 6.6.1, with the potentials In_d, Ga_d_GW, Zn, O and H, at 450 eV, in a periodic amorphous cell of about 72 metal atoms, made self-consistent at the one k-point (¼, ¼, ¼). Each run begins with a rough one in PBEsol, which in a charged cell gives a BRMIX warning, as it starts from neutral atoms. Every run is a single point at a structure that r²SCAN relaxed in our DFT code, in a cell that a learned potential had quenched. A defect's structure is a minimum from a search about one site. It needn't be the lowest there, nor its charge the stable one. The cell has one defect for about 100 O, and a uniform background cancels any charge. Its O are matched to the perfect film's by the least movement, which also names any vacant site, and a distance from the defect is from the nearest of that site and its H. r²SCAN and LAK are meta-GGAs, and HSE06 is a screened hybrid. A hyperfine coupling, as ESR or ENDOR sees it, is between the cell's one unpaired electron and a nucleus, with the atoms at rest, scalar relativity and no spin–orbit coupling. It has an isotropic (Fermi contact) part and a dipolar one, and its principal values include both. The core's polarisation is included for O, and left out for the metals. The nuclear g-factors are 5.586 for ¹H, −0.758 for ¹⁷O, 1.231 for ¹¹⁵In, 1.344 for ⁶⁹Ga and 0.350 for ⁶⁷Zn, from PySCF's table. An atom's spin is that within its own sphere, so the atoms' spins add up to less than one, and H's small sphere holds only about 37% of a neutral H atom's. The spread is the share of the atoms over which the spin lies, by the participation ratio of their spins' sizes. The pattern's standard deviation is that in field of all the ESR lines together, resolved splittings included, from the couplings of all the cell's In, Ga and H, taken as those isotopes, over all directions, at a g of 2 and in a much greater field. It isn't one line's width, and where one nucleus gives most of it, ESR may see separate lines. In, Ga and Zn count as bonded to O within 2.65, 2.35 and 2.5 Å, and to H within 2.45, 2.2 and 2.25, and H to O within 1.3.", "film's_making": "The film is modelled by 8 cubic, periodic and stoichiometric cells of 174 atoms, with no surface and no hydrogen of their own. A learned potential cooled each from a melt, at 10 K/ps from 1,900 to 700 K, at no pressure. r²SCAN relaxed the cells to zero pressure, though a cube keeps a shear stress of about 1 GPa, and aged them: it put a vacancy (neutral, and +2) or a proton at each O, or a hydride beside each metal atom, relaxed, undid that and relaxed again, and kept any form that was over 0.04 eV lower with no O–O or metal–metal bond. A wider search can still find lower ones. A sputtered or ALD film isn't made so, and its structure may differ.", "known_errors": "Such a form is almost never the stable one, and many sites have none. Of about 2,100, 99% lay over the mean of the two neighbouring charges in HSE06, and a neutral H atom by 1.7 to 3.2 eV. In eight small radicals in r²SCAN, each element's largest principal values were on average within 3% of those of PySCF with all electrons. In another, whose spin lies in a p orbital of O, r²SCAN's isotropic part there was 50% too large, and HSE06's 4%. At a Zn with spin in its d shell, the core's term that is left out can exceed the isotropic coupling. In six defects' cells in r²SCAN, four k-points moved the largest isotropic coupling by at most 3%, though in three the gap closed, so a larger cell, which wasn't tried, might not hold the electron so. LAK's and HSE06's values are at r²SCAN's structure, and would differ at their own. No second code has repeated a film.", "lab_check": "Against the largest principal values at ten nuclei, of interstitial Zn in ZnSe, H in CaF₂, muonium in MgO and the radicals ZnH, GaO and InO, HSE06's median miss was 5%, with eight within 30%, which passes our bars of 15% and three quarters. r²SCAN's was 5%, and LAK's 6%. But the only Ga and In among them, in GaO and InO, were 46 and 68% too small in HSE06, 30 and 44% in r²SCAN, and 10 and 12% in LAK. We found no measured coupling of a vacancy, or in a film.", "series": "Hyperfine couplings: oxygen vacancies in amorphous In–Ga–Zn oxide (In:Ga:Zn = 1:4:1)", "cell": {"name": "cell 5, site 136", "atoms_with_no_defect": "In12 Ga48 Zn12 O102", "side_Å": 12.86, "film's_density_g/cm³": 5.53}, "charge": "+1", "metals_about_the_vacant_site_in_the_perfect_film": "InGa2", "atoms_within_4_Å_of_the_defect_or_described_below,_by_their_numbers_in_this_cell,_xyz_in_Å": "the vacant site: 0.00 0.00 0.00; In 11: -0.18 1.19 0.64; Ga 27: 0.51 -1.68 -0.38; O 101: -2.30 0.87 0.56; O 106: 1.16 0.68 2.24; O 80: 0.80 -2.08 1.47; O 105: -1.61 0.41 -2.19; O 123: -0.26 2.85 -0.80; O 112: -0.94 -2.80 -0.77; O 152: 1.76 -1.92 -1.64; Ga 28: -3.01 0.07 -0.94; O 136: 2.48 2.16 0.07; Ga 41: -0.70 2.07 -2.53; Ga 14: 1.78 -1.06 2.69; O 93: -0.31 2.97 1.80; O 111: 1.20 2.07 -2.75; Ga 42: -0.58 -3.17 2.26; O 147: 3.89 -0.61 -0.20; Zn 69: -2.86 -2.76 0.40; O 135: -0.98 -0.35 3.86; Zn 65: 2.45 -3.71 -2.13; In 4: -3.36 2.47 1.60", "electrons": "one more than O²⁻, OH⁻, H⁻ and H₂ need", "spin's_spread": {"r²SCAN": 0.047, "LAK": 0.048, "HSE06": 0.043}, "atom_with_the_most_spin_in_its_sphere": {"r²SCAN": "Ga 27", "LAK": "Ga 27", "HSE06": "Ga 27"}, "nuclei,_which_are_any_H_and_the_atoms_with_the_most_spin_or_contact_density": [{"nucleus": "⁶⁹Ga of atom 27", "neighbours": "O at 1.79, 1.88 and 1.92 Å; nearest metal In at 3.12 Å", "from_the_defect_Å": 1.79, "in_the_perfect_film": "O at 1.78, 1.84, 1.91 and 1.93 Å; nearest metal Ga at 3.15 Å", "moved_from_there_Å": 0.13, "spin_in_s,_p_and_d": {"r²SCAN": "0.058 0.079 0.012", "LAK": "0.057 0.076 0.012", "HSE06": "0.058 0.081 0.014"}, "isotropic_coupling_MHz": {"r²SCAN": 1093, "LAK": 1100, "HSE06": 1079}, "principal_values_MHz": {"r²SCAN": [1037, 1041, 1202], "LAK": [1040, 1043, 1216], "HSE06": [1022, 1025, 1190]}}, {"nucleus": "¹¹⁵In of atom 11", "neighbours": "O at 2.13, 2.14, 2.15 and 2.20 Å; nearest metal Ga at 3.12 Å", "from_the_defect_Å": 1.36, "in_the_perfect_film": "O at 2.12, 2.12, 2.13, 2.13 and 2.18 Å; nearest metal Ga at 3.13 Å", "moved_from_there_Å": 1.36, "spin_in_s,_p_and_d": {"r²SCAN": "0.064 0.053 0.012", "LAK": "0.066 0.056 0.010", "HSE06": "0.073 0.054 0.013"}, "isotropic_coupling_MHz": {"r²SCAN": 1913, "LAK": 1807, "HSE06": 2028}, "principal_values_MHz": {"r²SCAN": [1847, 1854, 2037], "LAK": [1739, 1744, 1939], "HSE06": [1958, 1963, 2162]}}, {"nucleus": "¹⁷O of atom 106", "neighbours_(and_how_many_O_each_metal_has)": "Ga at 1.90 Å (4 O), In at 2.15 Å (5 O), In at 2.15 Å (4 O), Zn at 2.21 Å (5 O)", "from_the_defect_Å": 2.62, "in_the_perfect_film": "Ga at 1.85 Å (4 O), In at 2.08 Å (5 O), In at 2.12 Å (5 O), Zn at 2.34 Å (5 O)", "moved_from_there_Å": 0.29, "spin_in_s,_p_and_d": {"r²SCAN": "0.005 0.058 0.000", "LAK": "0.005 0.059 0.000", "HSE06": "0.005 0.057 0.000"}, "isotropic_coupling_MHz": {"r²SCAN": -39.7, "LAK": -41.6, "HSE06": -41.0}, "principal_values_MHz": {"r²SCAN": [-28.3, -28.3, -62.4], "LAK": [-30.6, -30.8, -63.5], "HSE06": [-29.7, -29.8, -63.5]}}, {"nucleus": "¹⁷O of atom 80", "neighbours_(and_how_many_O_each_metal_has)": "Ga at 1.86 Å (4 O), Ga at 1.92 Å (3 O), Ga at 1.92 Å (4 O)", "from_the_defect_Å": 2.67, "in_the_perfect_film": "Ga at 1.87 Å (4 O), Ga at 1.91 Å (4 O), Ga at 1.93 Å (4 O)", "moved_from_there_Å": 0.15, "spin_in_s,_p_and_d": {"r²SCAN": "0.006 0.055 0.000", "LAK": "0.006 0.058 0.000", "HSE06": "0.006 0.052 0.000"}, "isotropic_coupling_MHz": {"r²SCAN": -48.8, "LAK": -51.6, "HSE06": -47.9}, "principal_values_MHz": {"r²SCAN": [-37.4, -37.7, -71.4], "LAK": [-40.4, -40.8, -73.7], "HSE06": [-36.8, -37.1, -69.9]}}, {"nucleus": "⁶⁷Zn of atom 65", "neighbours": "O at 1.98, 2.02, 2.07, 2.09 and 2.26 Å; nearest metal Zn at 2.87 Å", "from_the_defect_Å": 4.93, "in_the_perfect_film": "O at 1.91, 2.00, 2.07, 2.13 and 2.22 Å; nearest metal Zn at 2.91 Å", "moved_from_there_Å": 0.1, "spin_in_s,_p_and_d": {"r²SCAN": "0.003 0.003 0.002", "LAK": "0.003 0.003 0.002", "HSE06": "0.003 0.002 0.002"}, "isotropic_coupling_MHz": {"r²SCAN": 12.9, "LAK": 12.9, "HSE06": 10.7}, "principal_values_MHz": {"r²SCAN": [12.0, 12.3, 14.5], "LAK": [12.0, 12.2, 14.5], "HSE06": [10.1, 10.2, 12.0]}}, {"nucleus": "¹¹⁵In of atom 4", "neighbours": "O at 2.05, 2.10, 2.13, 2.18 and 2.18 Å; nearest metal Zn at 3.05 Å", "from_the_defect_Å": 4.47, "in_the_perfect_film": "O at 2.07, 2.09, 2.09, 2.14 and 2.17 Å; nearest metal Zn at 3.01 Å", "moved_from_there_Å": 0.21, "spin_in_s,_p_and_d": {"r²SCAN": "0.001 0.002 0.001", "LAK": "0.001 0.002 0.001", "HSE06": "0.001 0.002 0.001"}, "isotropic_coupling_MHz": {"r²SCAN": 36.6, "LAK": 31.2, "HSE06": 30.4}, "principal_values_MHz": {"r²SCAN": [34.0, 34.4, 41.3], "LAK": [28.5, 28.9, 36.1], "HSE06": [27.9, 28.2, 35.0]}}], "ESR_pattern's_standard_deviation_mT": {"whole": {"r²SCAN": 201.3, "LAK": 190.9, "HSE06": 212.8}, "without_the_nucleus_that_adds_most": {"r²SCAN": 44.1, "LAK": 44.2, "HSE06": 43.4}}, "run_times": ["r²SCAN single point with spin, and hyperfine couplings, in VASP (173 atoms): 2,659 s on 16 vCPUs (AMD EPYC).", "LAK single point with spin, and hyperfine couplings, in VASP (173 atoms): 3,240 s on 16 vCPUs (AMD EPYC).", "HSE06 single point with spin, and hyperfine couplings, in VASP (173 atoms): 4,132 s on 32 vCPUs (AMD EPYC)."]}